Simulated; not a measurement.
{"formula": "MgZn2Te3", "space_group": "Cc", "property": "point defect", "of": {"defect": "Zn on Mg's site"}, "method": {"name": "r²SCAN+rVV10 supercell at one k-point, searched from several starting structures in PBEsol, corrected for its size, and set against HSE06's band edges", "program": "VASP 6.6.1, with our DFT code for the band edges and the permittivity, and pydefect 0.10.1 for the correction", "known_error": "This sort of defect wasn't checked systematically, but donors' levels deeper than 0.1 eV were 0.4 eV from measured ones on average, and anion vacancies' 0.6 eV; formation energies were 0.5 eV off for Schottky and Frenkel pairs, nearly all in halides, and a like calculation of neutral oxygen vacancies was 0.8 eV off."}, "notes": ["Charges from +2 to −2 were calculated, in a supercell of 48 atoms whose images lie 11.6 Å apart. There, at one mean-value k-point, away from Γ, VASP relaxed 13 defect structures with PBEsol, and then, with r²SCAN+rVV10, the best at each charge that the defect held. A relaxation stops, often at its first step in the second functional, once it is predicted to gain under 4 meV more in the first or 8 meV in the second, and that gain is counted. One that runs out of steps may have up to 50 meV left. The size correction (after Kumagai and Oba) uses a static permittivity of 9.2 to 9.3 by axis.", "An electron that might trap itself beside it wasn't sought. Only the nearest neighbours are listed, so longer bonds may be left out. HSE06 often makes so wide a gap too narrow, by a few tenths of an eV or, in the widest, by over 2 eV, so levels may lie further from one edge or both than is given, and one just inside the true gap may be missed. The edges' error also passes into the formation energies of charged states, and of those with a shallow or localised carrier.", "The remaining notes are on the crystal's structure and ground state.", "The gap in r²SCAN+rVV10 is typically 20 to 30% too narrow, by our tests.", "With spin–orbit coupling a gap in r²SCAN+rVV10 is usually too narrow, so it needn't be nearer the real one than the gap without."], "values": {"host_band_gap_eV": 2.59, "stable_charges": [0], "transition_levels": [], "formation_energy_with_fermi_level_at_valence_band_top_eV": {"0": -0.04}, "formation_energy_with_fermi_level_in_mid_gap_eV": -0.04, "growth_for_these_energies": {"favours_the_defect": "most", "chemical_potentials_from_elements_at_0_K_eV": {"Zn": 0.0, "Mg": -0.99}, "in_equilibrium_with": ["the phases into which the crystal would decompose, in its place", "solid MgTe from the Materials Project", "solid ZnTe from the Materials Project"]}}, "structure": {"cell": {"a": 7.594, "b": 13.187, "c": 7.57, "beta": 109.24}, "sites": [["Mg", "4a", 0, 0.0854, 0], ["Zn", "4a", 0.0005, 0.2537, 0.4993], ["Zn", "4a", 0.0011, 0.417, -0.0005], ["Te", "4a", 0.3681, 0.4094, 0.1139], ["Te", "4a", 0.3702, 0.2424, 0.6284], ["Te", "4a", 0.3875, 0.082, 0.1295]], "relaxed_in": "r²SCAN+rVV10", "starting_structure": "a calculated one from the Alexandria database"}, "ground_state": {"method": "r²SCAN+rVV10", "program": "our DFT code", "energy_above_hull_meV_per_atom": 15, "magnetic_order": "none"}, "notes_on_the_results": {"notes": ["Aligned by the mean electrostatic potential, HSE06's valence-band top lies 0.27 eV below r²SCAN+rVV10's, and its conduction-band bottom 0.15 eV above r²SCAN+rVV10's, whose gap is 2.17 eV with the supercell's settings. These values leave out spin–orbit coupling, which narrows the ground state's gap by 0.25 eV. Unless it is said below, a deep level stays put while those edges move, so its depth changes by that edge's shift.", "The defect is neutral at every Fermi level, with no level in the gap.", "At a charge of 0, it has 4 Te at 2.65 Å, where Mg had 4 Te at 2.77 Å.", "These energies put the crystal 15 meV per atom above its competing phases of other formulas, which is within the functional's error, so it is taken as level with them, which narrows the chemical potentials' range or fixes them.", "When neutral it costs about nothing, so it mixes freely with the host."]}, "run_times": {"this_property": ["Our DFT code, r²SCAN single point, 2 runs (12 atoms): 14 s (3×3×3 k-mesh) and 23 s (5×5×5 k-mesh) on 4 vCPUs.", "Our DFT code, r²SCAN single point with band energies, 3 runs (12 atoms): from 13 s (3×3×3 k-mesh, bands at 5 k-points) to 76 s (4×4×4 k-mesh, bands at 4 k-points) on 4 vCPUs, summing to 1.9 min.", "Our DFT code, HSE06 single point with band energies (12 atoms, 3×3×3 k-mesh, bands at 3 k-points): 2.2 min on 16 vCPUs (AMD EPYC).", "Our DFT code, r²SCAN DFPT Γ-point phonons, permittivity and Born charges with their ground state (12 atoms, 36 k-points, 6×6×6 k-mesh for the density and further k-points of its own for the field's response): 9 s on one H100 GPU.", "pydefect, finite-size charge corrections, 11 runs: 2 to 3 s each on 4 vCPUs (AMD EPYC), summing to 23 s.", "Its runs, timed or not, include those on the perfect crystal, and any on an element, but not those behind its hull of competing phases."]}}